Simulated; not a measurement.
{"formula": "Ba2GdSbO6", "space_group": "R-3", "property": "magnetocrystalline anisotropy and orbital moments", "method": {"name": "r²SCAN with spin–orbit coupling, in the projected form, by second variation, and then self-consistently", "program": "dft", "known_error": "On insulators of Gd and Eu in our tests, the results that passed our checks missed the measured anisotropy by up to 0.4 meV for each such atom. r²SCAN has no unique form for spins that can tilt. On 60 random magnets with small cells, in the DFT code but with older PAW data and coarser k-meshes, the spin–orbit part in its multicollinear form, which we trust less, differed from the projected form's by a median of 21%, and had the other sign for 6."}, "notes": ["These values belong to the calculated collinear order, which may well not be the real one, and another order would have others.", "A half-filled f shell has next to no orbital moment, so its own anisotropy is small. In our tests on gadolinium and on compounds of it and of europium, the results that passed our checks missed the measured anisotropy by up to 0.4 meV for each such atom in insulators, in r²SCAN, and by up to 1.8 in metals, in PBEsol.", "The anisotropy is for 0 K, and includes the dipolar energy. We haven't tested the orbital moments against measurements.", "The remaining notes are on the crystal's structure and ground state.", "The gap in r²SCAN is typically 20 to 30% too narrow, by our tests.", "r²SCAN can choose the wrong magnetic order, or give one to a crystal that really has none."], "caution": "Some of these results are doubtful; see the notes after them.", "values": {"anisotropy_constant_MJ_per_m3": -0.0015, "anisotropy_energy_meV_per_magnetic_atom": -0.0014, "easy_plane_at_right_angles_to": "c", "direction_is_clear_of_the_known_error": false, "spin_magnetisation_T": 0.53, "orbital_moments_μB": {"spins along c": {"Gd": 0.017}, "spins along a": {"Gd": 0.017}}}, "structure": {"cell": {"a": 6.009, "c": 14.685}, "sites": [["Ba", "6c", 0, 0, 0.2502], ["Gd", "3a", 0, 0, 0], ["Sb", "3b", 0, 0, 0.5], ["O", "18f", 0.0215, 0.4874, 0.2449]], "relaxed_in": "r²SCAN", "starting_structure": "a calculated one from the Alexandria database"}, "ground_state": {"method": "r²SCAN", "program": "dft", "energy_above_hull_meV_per_atom": 0, "magnetic_order": "ferromagnetic", "kind_of_order_is_decided_in_this_method": false}, "notes_on_the_results": {"notes": ["Spin–orbit coupling is added to the collinear state by second variation, and then self-consistently. In r²SCAN the spin moments within atomic spheres are Gd 6.83 μB. Without spin–orbit coupling, and on a rough k-mesh, the gap is about 4.6 eV. With the coupling, the narrowest in the self-consistent runs is 4.61 eV.", "The spins come out lying in the plane at right angles to c. Along c they cost 0.0014 meV per magnetic atom more, so K = −0.0015 MJ/m³, to within about 0.0001 from the k-points and their smearing. K is less than semilocal functionals can miss by for half-filled f shells, so which direction is easier isn't settled.", "In meV per magnetic atom, the energy along a less that along c is made of −0.0013 from spin–orbit coupling in second variation, −0.0001 from making it self-consistent and +0.0001 from the dipolar fields between the atoms (without a sample's shape). Half the change in each element's spin–orbit energy is Ba −0.0009, Gd −0.0018, Sb −0.0006, O +0.0000. That splits what two elements cause together equally between them, and would add up to the first part if second order were exact. Here the shares add up to −0.0033, which is far from it, so they are at best a rough guide to which element causes the anisotropy.", "Orbital moments are means over a site's atoms, projected on orthogonalised (Löwdin) atomic orbitals, in second variation, and positive where parallel to the atom's spin.", "The anisotropy field 2|K|/M would be 0.0069 T, but no field, magnetic hardness or energy product is given as a value, since K's sign isn't settled.", "The dipolar part is summed over the spin density of the run without spin–orbit coupling. It leaves out each atom's field on itself, taking an atom to be all the points that lie nearest to it. With touching spheres as the atoms, it would be +0.0002 meV per magnetic atom, in place of +0.0001.", "In its projected form, r²SCAN sees the spin density only along the direction that is being tested, so a tilt of the spins away from that direction has no exchange field.", "The finest k-mesh has 512 points, with a smearing of 0.05 eV. The directions are compared by their free energies at that smearing. The PAW data and the cutoff, of 594 eV, are the defaults of the DFT code.", "The remaining notes are on the crystal's structure and ground state.", "The magnetic order is undecided, since the lowest states are too close to rank with confidence.", "The gap depends on the order: in r²SCAN and on the same k-points, another state, with opposed spins and no net moment, has a gap that is 0.11 eV wider."]}, "run_times": {"this_property": ["r²SCAN single point (10 atoms, 4×4×4 k-mesh, spin-polarised): 9 s on 8 vCPUs (Intel Xeon).", "NumPy and SciPy, dipolar sum over the spin density: 6 s on 8 vCPUs (Intel Xeon).", "r²SCAN single point with force-theorem magnetic anisotropy, continued from the converged state (10 atoms, 4×4×4 k-mesh, 8×8×8 k-mesh for the non-self-consistent bands, spin-polarised): 71 s on 8 vCPUs (Intel Xeon).", "r²SCAN+SOC single point, 2 runs (10 atoms, 8×8×8 k-mesh, non-collinear): 94 s to 4.7 min each on 8 vCPUs (Intel Xeon).", "Together these used 61 vCPU-minutes."]}}